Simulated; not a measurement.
{"material": "amorphous Be₀.₇Ta₀.₃O₀.₈₈N₀.₃₈ on 4H-SiC", "family": "amorphous insulators on GaN and silicon carbide", "design": {"channel": "4H-SiC", "host": "Be", "guest": "Ta", "share": 0.3, "nitrogen": 0.3}, "what": "one periodic stack of amorphous Be₀.₇Ta₀.₃O₀.₈₈N₀.₃₈ and 4H-SiC(0001), with two interfaces", "formula": "Be38Ta16C120H24N24O54Si120", "method": "Quenched from the melt with the learned potential PET-MAD, and partly relaxed in r²SCAN with the channel's inner planes held. The barriers use this stack's line-up, HSE06 edges for the channel, and dielectric-dependent PBE0 edges for the vibrating glass. The channel is two mirrored halves, whose backs are capped with hydrogen and face each other across a gap.", "check_against_measurements": {"summary": "Barriers for holes were compared with 18 photoemission values from three groups, mostly of simple oxides on GaN. A change of insulator within one group's values was 0.63 eV off, against 1.03 eV for predicting no change, but among the metal oxides alone it was hardly better than predicting no change. Barriers for electrons failed the same check (1.6 eV off, no better than no change), and oxynitrides, the interface's own dipole and the other properties are unchecked.", "properties": {"barrier for holes": {"bar": "missed, with an error in a change of 0.63 eV, where 0.5 was allowed and predicting no change gives 1.03", "least_change_taken_as_resolved": "0.65 eV"}}, "failed": {"barrier for electrons": "an error in a change of 1.63 eV, against a bar of 0.50 and 1.60 for predicting no change"}}, "known_limit": "Against 12 measured cases on GaN and SiC, ten of this method's conduction edges were within about 0.8 eV, as often high as low. MgO's was about 3 eV too low, and that of an oxide of Al and Ti 1.5 eV too high. So a change in the barrier for electrons between insulators was no better than predicting none.", "caveats": ["By our own rule, a cell is partly crystallised if its cations' strongest Bragg peak is over half a perfect crystal's. Glassy ones have 0.15 to 0.4 of it, and some lie between.", "The hybrid's gaps of these glasses can miss those of real films by about 2 eV either way. Silica's is 9.9 eV against a measured 8.9 (Afanas'ev and Stesmans, 2000), and MgO's barriers on GaN are 2.3 eV for holes and 0.1 for electrons, against a measured 1.2 and 2.8 (Supardan and colleagues, 2019)."], "quench_ps": 14.1, "partly_crystallised": false, "strongest_bragg_peak_of_the_cations": 0.143, "barriers_ev": {"electrons": 0.282, "holes": 1.282}, "r2scan_gap_at_one_k_point_ev": 2.768, "largest_force_left_ev_angstrom": 0.094, "structure_from_learned_potential": {"lattice_angstrom": [[9.228, 5.328, 0.0], [-9.228, 5.328, 0.0], [0.0, 0.0, 44.714]], "sites_fractional": [["Si", 0.9995, 0.4982, 0.6129], ["Si", 0.1592, 0.8326, 0.614], ["Si", 0.9962, 0.996, 0.6114], ["Si", 0.1673, 0.3329, 0.6139], ["Si", 0.3304, 0.6657, 0.6125], ["Si", 0.3333, 0.1717, 0.6132], ["Si", 0.5033, 0.5027, 0.6146], ["Si", 0.6619, 0.8283, 0.6126], ["Si", 0.5015, 0.9964, 0.6129], ["Si", 0.6667, 0.3301, 0.6135], ["Si", 0.8333, 0.6627, 0.6124], ["Si", 0.8308, 0.1605, 0.6137], ["C", 0.1641, 0.6672, 0.5992], ["C", 0.3331, 0.0003, 0.6006], ["C", 0.1645, 0.1656, 0.5991], ["C", 0.3343, 0.4997, 0.5994], ["C", 0.4981, 0.8309, 0.598], ["C", 0.5009, 0.3351, 0.5993], ["C", 0.667, 0.6652, 0.599], ["C", 0.8295, 0.996, 0.5987], ["C", 0.6665, 0.1636, 0.5992], ["C", 0.833, 0.4966, 0.5987], ["C", 0.9968, 0.8307, 0.5978], ["C", 0.9982, 0.3294, 0.5998], ["Si", 0.1661, 0.667, 0.5568], ["Si", 0.3333, 0.0, 0.5573], ["Si", 0.1666, 0.1669, 0.5567], ["Si", 0.3338, 0.4998, 0.557], ["Si", 0.4997, 0.833, 0.5563], ["Si", 0.5002, 0.334, 0.5569], ["Si", 0.6663, 0.6661, 0.5567], ["Si", 0.8323, 0.9992, 0.5565], ["Si", 0.6667, 0.1662, 0.5568], ["Si", 0.8333, 0.4994, 0.5566], ["Si", 0.9995, 0.8326, 0.5562], ["Si", 0.9995, 0.3324, 0.5571], ["C", 0.1667, 0.5, 0.5426], ["C", 0.3333, 0.8333, 0.5426], ["C", 0.1667, 1.0, 0.5426], ["C", 0.3333, 0.3333, 0.5426], ["C", 0.5, 0.6667, 0.5426], ["C", 0.5, 0.1667, 0.5426], ["C", 0.6667, 0.5, 0.5426], ["C", 0.8333, 0.8333, 0.5426], ["C", 0.6667, 1.0, 0.5426], ["C", 0.8333, 0.3333, 0.5426], ["C", 0.0, 0.6667, 0.5426], ["C", 0.0, 0.1667, 0.5426], ["Si", 0.1667, 0.5, 0.5003], ["Si", 0.3333, 0.8333, 0.5003], ["Si", 0.1667, 1.0, 0.5003], ["Si", 0.3333, 0.3333, 0.5003], ["Si", 0.5, 0.6667, 0.5003], ["Si", 0.5, 0.1667, 0.5003], ["Si", 0.6667, 0.5, 0.5003], ["Si", 0.8333, 0.8333, 0.5003], ["Si", 0.6667, 1.0, 0.5003], ["Si", 0.8333, 0.3333, 0.5003], ["Si", 0.0, 0.6667, 0.5003], ["Si", 0.0, 0.1667, 0.5003], ["C", 0.1667, 0.6667, 0.4862], ["C", 0.3333, 0.0, 0.4862], ["C", 0.1667, 0.1667, 0.4862], ["C", 0.3333, 0.5, 0.4862], ["C", 0.5, 0.8333, 0.4862], ["C", 0.5, 0.3333, 0.4862], ["C", 0.6667, 0.6667, 0.4862], ["C", 0.8333, 0.0, 0.4862], ["C", 0.6667, 0.1667, 0.4862], ["C", 0.8333, 0.5, 0.4862], ["C", 0.0, 0.8333, 0.4862], ["C", 0.0, 0.3333, 0.4862], ["Si", 0.1667, 0.6667, 0.4439], ["Si", 0.3333, 0.0, 0.4439], ["Si", 0.1667, 0.1667, 0.4439], ["Si", 0.3333, 0.5, 0.4439], ["Si", 0.5, 0.8333, 0.4439], ["Si", 0.5, 0.3333, 0.4439], ["Si", 0.6667, 0.6667, 0.4439], ["Si", 0.8333, 0.0, 0.4439], ["Si", 0.6667, 0.1667, 0.4439], ["Si", 0.8333, 0.5, 0.4439], ["Si", 0.0, 0.8333, 0.4439], ["Si", 0.0, 0.3333, 0.4439], ["C", 1.0, 0.5, 0.43], ["C", 0.1667, 0.8333, 0.43], ["C", 0.0, 0.0, 0.43], ["C", 0.1667, 0.3333, 0.43], ["C", 0.3333, 0.6667, 0.43], ["C", 0.3333, 0.1667, 0.43], ["C", 0.5, 0.5, 0.43], ["C", 0.6667, 0.8333, 0.43], ["C", 0.5, 1.0, 0.43], ["C", 0.6667, 0.3333, 0.43], ["C", 0.8333, 0.6667, 0.43], ["C", 0.8333, 0.1667, 0.43], ["Si", 1.0, 0.5, 0.3876], ["Si", 0.1667, 0.8333, 0.3876], ["Si", 0.0, 0.0, 0.3876], ["Si", 0.1667, 0.3333, 0.3876], ["Si", 0.3333, 0.6667, 0.3876], ["Si", 0.3333, 0.1667, 0.3876], ["Si", 0.5, 0.5, 0.3876], ["Si", 0.6667, 0.8333, 0.3876], ["Si", 0.5, 1.0, 0.3876], ["Si", 0.6667, 0.3333, 0.3876], ["Si", 0.8333, 0.6667, 0.3876], ["Si", 0.8333, 0.1667, 0.3876], ["C", 0.1667, 0.6667, 0.3735], ["C", 0.3333, 0.0, 0.3735], ["C", 0.1667, 0.1667, 0.3735], ["C", 0.3333, 0.5, 0.3735], ["C", 0.5, 0.8333, 0.3735], ["C", 0.5, 0.3333, 0.3735], ["C", 0.6667, 0.6667, 0.3735], ["C", 0.8333, 0.0, 0.3735], ["C", 0.6667, 0.1667, 0.3735], ["C", 0.8333, 0.5, 0.3735], ["C", 0.0, 0.8333, 0.3735], ["C", 0.0, 0.3333, 0.3735], ["H", 0.1667, 0.6667, 0.3496], ["H", 0.3333, 0.0, 0.3496], ["H", 0.1667, 0.1667, 0.3496], ["H", 0.3333, 0.5, 0.3496], ["H", 0.5, 0.8333, 0.3496], ["H", 0.5, 0.3333, 0.3496], ["H", 0.6667, 0.6667, 0.3496], ["H", 0.8333, 0.0, 0.3496], ["H", 0.6667, 0.1667, 0.3496], ["H", 0.8333, 0.5, 0.3496], ["H", 0.0, 0.8333, 0.3496], ["H", 0.0, 0.3333, 0.3496], ["Si", 0.003, 0.515, 0.9979], ["Si", 0.1739, 0.8433, 0.9994], ["Si", 0.0014, 0.0163, 0.9966], ["Si", 0.1681, 0.3421, 0.0006], ["Si", 0.3365, 0.6761, 0.0016], ["Si", 0.3351, 0.1688, 0.0005], ["Si", 0.4943, 0.5014, 0.9991], ["Si", 0.6647, 0.8362, 0.9996], ["Si", 0.5077, 0.0086, 0.9996], ["Si", 0.6678, 0.3369, 0.0002], ["Si", 0.8328, 0.677, 0.997], ["Si", 0.832, 0.1703, 0.0038], ["C", 0.1687, 0.6748, 0.0144], ["C", 0.3383, 0.0049, 0.0145], ["C", 0.1692, 0.1741, 0.0134], ["C", 0.3327, 0.5065, 0.0147], ["C", 0.5034, 0.8402, 0.0146], ["C", 0.501, 0.3374, 0.0135], ["C", 0.6651, 0.6692, 0.0126], ["C", 0.8326, 0.0017, 0.0143], ["C", 0.6679, 0.1728, 0.0157], ["C", 0.8339, 0.5088, 0.0122], ["C", 0.003, 0.8437, 0.0111], ["C", 0.001, 0.3426, 0.0135], ["Si", 0.1666, 0.668, 0.0563], ["Si", 0.334, 0.0003, 0.0564], ["Si", 0.1667, 0.1674, 0.0559], ["Si", 0.3332, 0.5008, 0.0565], ["Si", 0.5008, 0.8347, 0.0565], ["Si", 0.5002, 0.334, 0.056], ["Si", 0.6666, 0.6669, 0.0556], ["Si", 0.8333, 0.9994, 0.0564], ["Si", 0.6662, 0.1673, 0.0571], ["Si", 0.8337, 0.5021, 0.0554], ["Si", 0.0005, 0.8356, 0.055], ["Si", 0.0007, 0.336, 0.0562], ["C", 0.1667, 0.5, 0.0703], ["C", 0.3333, 0.8333, 0.0703], ["C", 0.1667, 1.0, 0.0703], ["C", 0.3333, 0.3333, 0.0703], ["C", 0.5, 0.6667, 0.0703], ["C", 0.5, 0.1667, 0.0703], ["C", 0.6667, 0.5, 0.0703], ["C", 0.8333, 0.8333, 0.0703], ["C", 0.6667, 1.0, 0.0703], ["C", 0.8333, 0.3333, 0.0703], ["C", 0.0, 0.6667, 0.0703], ["C", 0.0, 0.1667, 0.0703], ["Si", 0.1667, 0.5, 0.1126], ["Si", 0.3333, 0.8333, 0.1126], ["Si", 0.1667, 1.0, 0.1126], ["Si", 0.3333, 0.3333, 0.1126], ["Si", 0.5, 0.6667, 0.1126], ["Si", 0.5, 0.1667, 0.1126], ["Si", 0.6667, 0.5, 0.1126], ["Si", 0.8333, 0.8333, 0.1126], ["Si", 0.6667, 1.0, 0.1126], ["Si", 0.8333, 0.3333, 0.1126], ["Si", 0.0, 0.6667, 0.1126], ["Si", 0.0, 0.1667, 0.1126], ["C", 0.1667, 0.6667, 0.1267], ["C", 0.3333, 0.0, 0.1267], ["C", 0.1667, 0.1667, 0.1267], ["C", 0.3333, 0.5, 0.1267], ["C", 0.5, 0.8333, 0.1267], ["C", 0.5, 0.3333, 0.1267], ["C", 0.6667, 0.6667, 0.1267], ["C", 0.8333, 0.0, 0.1267], ["C", 0.6667, 0.1667, 0.1267], ["C", 0.8333, 0.5, 0.1267], ["C", 0.0, 0.8333, 0.1267], ["C", 0.0, 0.3333, 0.1267], ["Si", 0.1667, 0.6667, 0.1689], ["Si", 0.3333, 0.0, 0.1689], ["Si", 0.1667, 0.1667, 0.1689], ["Si", 0.3333, 0.5, 0.1689], ["Si", 0.5, 0.8333, 0.1689], ["Si", 0.5, 0.3333, 0.1689], ["Si", 0.6667, 0.6667, 0.1689], ["Si", 0.8333, 0.0, 0.1689], ["Si", 0.6667, 0.1667, 0.1689], ["Si", 0.8333, 0.5, 0.1689], ["Si", 0.0, 0.8333, 0.1689], ["Si", 0.0, 0.3333, 0.1689], ["C", 1.0, 0.5, 0.1829], ["C", 0.1667, 0.8333, 0.1829], ["C", 0.0, 0.0, 0.1829], ["C", 0.1667, 0.3333, 0.1829], ["C", 0.3333, 0.6667, 0.1829], ["C", 0.3333, 0.1667, 0.1829], ["C", 0.5, 0.5, 0.1829], ["C", 0.6667, 0.8333, 0.1829], ["C", 0.5, 1.0, 0.1829], ["C", 0.6667, 0.3333, 0.1829], ["C", 0.8333, 0.6667, 0.1829], ["C", 0.8333, 0.1667, 0.1829], ["Si", 1.0, 0.5, 0.2252], ["Si", 0.1667, 0.8333, 0.2252], ["Si", 0.0, 0.0, 0.2252], ["Si", 0.1667, 0.3333, 0.2252], ["Si", 0.3333, 0.6667, 0.2252], ["Si", 0.3333, 0.1667, 0.2252], ["Si", 0.5, 0.5, 0.2252], ["Si", 0.6667, 0.8333, 0.2252], ["Si", 0.5, 1.0, 0.2252], ["Si", 0.6667, 0.3333, 0.2252], ["Si", 0.8333, 0.6667, 0.2252], ["Si", 0.8333, 0.1667, 0.2252], ["C", 0.1667, 0.6667, 0.2393], ["C", 0.3333, 0.0, 0.2393], ["C", 0.1667, 0.1667, 0.2393], ["C", 0.3333, 0.5, 0.2393], ["C", 0.5, 0.8333, 0.2393], ["C", 0.5, 0.3333, 0.2393], ["C", 0.6667, 0.6667, 0.2393], ["C", 0.8333, 0.0, 0.2393], ["C", 0.6667, 0.1667, 0.2393], ["C", 0.8333, 0.5, 0.2393], ["C", 0.0, 0.8333, 0.2393], ["C", 0.0, 0.3333, 0.2393], ["H", 0.1667, 0.6667, 0.2633], ["H", 0.3333, 0.0, 0.2633], ["H", 0.1667, 0.1667, 0.2633], ["H", 0.3333, 0.5, 0.2633], ["H", 0.5, 0.8333, 0.2633], ["H", 0.5, 0.3333, 0.2633], ["H", 0.6667, 0.6667, 0.2633], ["H", 0.8333, 0.0, 0.2633], ["H", 0.6667, 0.1667, 0.2633], ["H", 0.8333, 0.5, 0.2633], ["H", 0.0, 0.8333, 0.2633], ["H", 0.0, 0.3333, 0.2633], ["Be", 0.0154, 0.5587, 0.7713], ["O", 0.3113, 0.4871, 0.6996], ["Be", 0.3581, 0.0044, 0.9502], ["O", 0.6394, 0.5307, 0.8867], ["Be", 0.4524, 0.3409, 0.7762], ["O", 0.3353, 0.145, 0.9643], ["O", 0.263, 0.355, 0.8544], ["O", 0.9795, 0.982, 0.6478], ["N", 0.3271, 0.6828, 0.8416], ["O", 0.0839, 0.6971, 0.7527], ["O", 0.5034, 0.759, 0.696], ["Be", 0.6776, 0.8772, 0.7805], ["O", 0.6254, 0.7224, 0.8425], ["Be", 0.5336, 0.2929, 0.7356], ["N", 0.5536, 0.0589, 0.8392], ["O", 0.6987, 0.8624, 0.7444], ["O", 0.3102, 0.9486, 0.7936], ["Ta", 0.1738, 0.4941, 0.8277], ["Be", 0.5024, 0.8452, 0.9497], ["Ta", 0.0006, 0.7131, 0.9373], ["O", 0.8335, 0.2153, 0.8165], ["Be", 0.4333, 0.7934, 0.7627], ["O", 0.5045, 0.3616, 0.7044], ["N", 0.937, 0.6085, 0.9003], ["Be", 0.7596, 0.5021, 0.8984], ["N", 0.7151, 0.0576, 0.7025], ["Be", 0.7797, 0.8332, 0.8304], ["O", 0.9958, 0.0573, 0.9614], ["O", 0.1096, 0.9672, 0.7533], ["O", 0.671, 0.3174, 0.9637], ["N", 0.0277, 0.5593, 0.96], ["N", 0.5164, 0.51, 0.6544], ["O", 0.635, 0.8154, 0.6492], ["N", 0.8207, 0.9435, 0.8022], ["O", 0.8318, 0.1676, 0.9671], ["O", 0.4623, 0.4834, 0.9636], ["N", 0.0454, 0.4027, 0.8633], ["O", 0.0427, 0.7986, 0.7075], ["O", 0.4528, 0.598, 0.886], ["Be", 0.0532, 0.202, 0.7072], ["O", 0.124, 0.2839, 0.8073], ["N", 0.8579, 0.4181, 0.7633], ["O", 0.4776, 0.828, 0.9152], ["Ta", 0.3505, 0.7067, 0.8878], ["Be", 0.476, 0.8059, 0.6628], ["O", 0.8349, 0.6951, 0.7497], ["N", 0.944, 0.0193, 0.7049], ["N", 0.6756, 0.3355, 0.6513], ["O", 0.3432, 0.6916, 0.9647], ["Be", 0.5131, 0.2843, 0.8294], ["O", 0.8147, 0.1352, 0.6506], ["Ta", 0.4247, 0.3913, 0.8824], ["Ta", 0.8188, 0.3073, 0.7264], ["Be", 0.1002, 0.2788, 0.8687], ["O", 0.6309, 0.0919, 0.902], ["N", 0.1857, 0.347, 0.6522], ["N", 0.8041, 0.4654, 0.709], ["O", 0.0161, 0.4966, 0.6493], ["Be", 0.4802, 0.043, 0.7275], ["O", 0.6075, 0.1993, 0.7314], ["Ta", 0.6917, 0.4789, 0.6763], ["Ta", 0.9393, 0.9305, 0.8893], ["O", 0.7573, 0.3592, 0.9085], ["Be", 0.3567, 0.5249, 0.7702], ["Be", 0.3536, 0.6426, 0.7151], ["Be", 0.0871, 0.0356, 0.7246], ["Be", 0.6279, 0.6763, 0.8778], ["O", 0.3664, 0.0642, 0.9168], ["O", 0.205, 0.6491, 0.7032], ["N", 0.9976, 0.3219, 0.7041], ["Be", 0.2974, 0.3461, 0.8171], ["Ta", 0.4726, 0.0759, 0.8793], ["N", 0.8343, 0.7015, 0.9575], ["Be", 0.9932, 0.2025, 0.9509], ["Ta", 0.9466, 0.8303, 0.6756], ["N", 0.467, 0.2467, 0.8654], ["O", 0.9044, 0.8508, 0.8523], ["O", 0.0885, 0.55, 0.8004], ["Ta", 0.9247, 0.1429, 0.7946], ["O", 0.3344, 0.6735, 0.6489], ["O", 0.3611, 0.5225, 0.8064], ["N", 0.3358, 0.1814, 0.6523], ["Be", 0.3195, 0.39, 0.9475], ["Be", 0.264, 0.0254, 0.7684], ["O", 0.3783, 0.183, 0.7549], ["N", 0.5195, 0.012, 0.9607], ["Be", 0.6888, 0.1991, 0.8244], ["Be", 0.7552, 0.7584, 0.7322], ["Be", 0.3283, 0.1741, 0.9307], ["O", 0.7494, 0.8092, 0.9064], ["O", 0.3497, 0.0135, 0.7066], ["Be", 0.1939, 0.6066, 0.9483], ["O", 0.878, 0.1508, 0.7542], ["N", 0.5011, 0.9828, 0.6528], ["Be", 0.7822, 0.527, 0.7447], ["O", 0.4787, 0.9127, 0.7398], ["O", 0.1633, 0.3426, 0.9629], ["Ta", 0.4038, 0.8889, 0.8208], ["N", 0.8367, 0.6591, 0.6509], ["Ta", 0.1342, 0.4738, 0.6783], ["N", 0.5132, 0.825, 0.796], ["N", 0.325, 0.3099, 0.9172], ["Be", 0.303, 0.2634, 0.7406], ["O", 0.3571, 0.3946, 0.759], ["O", 0.7373, 0.7191, 0.697], ["O", 0.1947, 0.8589, 0.9618], ["Be", 0.589, 0.8979, 0.7185], ["Be", 0.4829, 0.6863, 0.8223], ["Be", 0.1223, 0.7122, 0.7195], ["N", 0.1884, 0.5868, 0.9124], ["Be", 0.6071, 0.7111, 0.6773], ["Be", 0.0075, 0.7919, 0.748], ["O", 0.6471, 0.8258, 0.9621], ["Be", 0.8149, 0.0209, 0.7284], ["O", 0.0613, 0.8985, 0.9135], ["O", 0.618, 0.4159, 0.7619], ["Ta", 0.3537, 0.3581, 0.6764], ["Be", 0.7134, 0.3778, 0.7834], ["Ta", 0.9864, 0.4488, 0.9007], ["Ta", 0.333, 0.0066, 0.6662], ["Be", 0.6663, 0.0828, 0.6695], ["O", 0.0166, 0.1265, 0.8813], ["O", 0.4102, 0.3041, 0.8096], ["O", 0.9299, 0.2693, 0.9227], ["O", 0.6589, 0.3189, 0.8147], ["Be", 0.8497, 0.074, 0.6817], ["O", 0.3619, 0.6408, 0.7503], ["O", 0.3271, 0.88, 0.8692], ["N", 0.1474, 0.8528, 0.6525], ["Be", 0.7369, 0.7745, 0.942], ["O", 0.1983, 0.2038, 0.7145], ["Ta", 0.7113, 0.1991, 0.9376]]}, "structure_after_r2scan": {"lattice_angstrom": [[9.228, 5.328, 0.0], [-9.228, 5.328, 0.0], [0.0, 0.0, 44.714]], "sites_fractional": [["Si", 0.9998, 0.4951, 0.6128], ["Si", 0.1584, 0.8298, 0.6138], ["Si", 0.995, 0.993, 0.6113], ["Si", 0.1674, 0.3299, 0.6139], ["Si", 0.33, 0.6627, 0.6124], ["Si", 0.333, 0.1683, 0.6134], ["Si", 0.5026, 0.4996, 0.6143], ["Si", 0.6617, 0.8253, 0.6126], ["Si", 0.502, 0.9935, 0.613], ["Si", 0.6667, 0.3284, 0.6131], ["Si", 0.8333, 0.6599, 0.6124], ["Si", 0.8305, 0.1577, 0.6138], ["C", 0.1638, 0.6648, 0.5993], ["C", 0.3333, 0.9976, 0.6007], ["C", 0.1642, 0.1623, 0.5993], ["C", 0.3338, 0.4973, 0.5993], ["C", 0.498, 0.8283, 0.5981], ["C", 0.5001, 0.3322, 0.5993], ["C", 0.6671, 0.6629, 0.5991], ["C", 0.829, 0.9937, 0.5987], ["C", 0.6664, 0.1616, 0.5993], ["C", 0.8337, 0.4946, 0.5986], ["C", 0.9965, 0.8285, 0.5978], ["C", 0.9982, 0.3267, 0.5999], ["Si", 0.1659, 0.6666, 0.5569], ["Si", 0.3334, 0.9996, 0.5572], ["Si", 0.1665, 0.1663, 0.5568], ["Si", 0.3338, 0.4995, 0.557], ["Si", 0.4997, 0.8326, 0.5563], ["Si", 0.4999, 0.3335, 0.557], ["Si", 0.6664, 0.6657, 0.5567], ["Si", 0.8321, 0.9988, 0.5565], ["Si", 0.6667, 0.1657, 0.5569], ["Si", 0.8336, 0.4991, 0.5566], ["Si", 0.9993, 0.832, 0.5562], ["Si", 0.9994, 0.3318, 0.5571], ["C", 0.1667, 0.5, 0.5426], ["C", 0.3333, 0.8333, 0.5426], ["C", 0.1667, 1.0, 0.5426], ["C", 0.3333, 0.3333, 0.5426], ["C", 0.5, 0.6667, 0.5426], ["C", 0.5, 0.1667, 0.5426], ["C", 0.6667, 0.5, 0.5426], ["C", 0.8333, 0.8333, 0.5426], ["C", 0.6667, 1.0, 0.5426], ["C", 0.8333, 0.3333, 0.5426], ["C", 0.0, 0.6667, 0.5426], ["C", 0.0, 0.1667, 0.5426], ["Si", 0.1667, 0.5, 0.5003], ["Si", 0.3333, 0.8333, 0.5003], ["Si", 0.1667, 1.0, 0.5003], ["Si", 0.3333, 0.3333, 0.5003], ["Si", 0.5, 0.6667, 0.5003], ["Si", 0.5, 0.1667, 0.5003], ["Si", 0.6667, 0.5, 0.5003], ["Si", 0.8333, 0.8333, 0.5003], ["Si", 0.6667, 1.0, 0.5003], ["Si", 0.8333, 0.3333, 0.5003], ["Si", 0.0, 0.6667, 0.5003], ["Si", 0.0, 0.1667, 0.5003], ["C", 0.1667, 0.6667, 0.4862], ["C", 0.3333, 0.0, 0.4862], ["C", 0.1667, 0.1667, 0.4862], ["C", 0.3333, 0.5, 0.4862], ["C", 0.5, 0.8333, 0.4862], ["C", 0.5, 0.3333, 0.4862], ["C", 0.6667, 0.6667, 0.4862], ["C", 0.8333, 0.0, 0.4862], ["C", 0.6667, 0.1667, 0.4862], ["C", 0.8333, 0.5, 0.4862], ["C", 0.0, 0.8333, 0.4862], ["C", 0.0, 0.3333, 0.4862], ["Si", 0.1667, 0.6667, 0.4439], ["Si", 0.3333, 0.0, 0.4439], ["Si", 0.1667, 0.1667, 0.4439], ["Si", 0.3333, 0.5, 0.4439], ["Si", 0.5, 0.8333, 0.4439], ["Si", 0.5, 0.3333, 0.4439], ["Si", 0.6667, 0.6667, 0.4439], ["Si", 0.8333, 0.0, 0.4439], ["Si", 0.6667, 0.1667, 0.4439], ["Si", 0.8333, 0.5, 0.4439], ["Si", 0.0, 0.8333, 0.4439], ["Si", 0.0, 0.3333, 0.4439], ["C", 1.0, 0.5, 0.43], ["C", 0.1667, 0.8333, 0.43], ["C", 0.0, 0.0, 0.43], ["C", 0.1667, 0.3333, 0.43], ["C", 0.3333, 0.6667, 0.43], ["C", 0.3333, 0.1667, 0.43], ["C", 0.5, 0.5, 0.43], ["C", 0.6667, 0.8333, 0.43], ["C", 0.5, 1.0, 0.43], ["C", 0.6667, 0.3333, 0.43], ["C", 0.8333, 0.6667, 0.43], ["C", 0.8333, 0.1667, 0.43], ["Si", 1.0, 0.5, 0.3876], ["Si", 0.1667, 0.8333, 0.3876], ["Si", 0.0, 0.0, 0.3876], ["Si", 0.1667, 0.3333, 0.3876], ["Si", 0.3333, 0.6667, 0.3876], ["Si", 0.3333, 0.1667, 0.3876], ["Si", 0.5, 0.5, 0.3876], ["Si", 0.6667, 0.8333, 0.3876], ["Si", 0.5, 1.0, 0.3876], ["Si", 0.6667, 0.3333, 0.3876], ["Si", 0.8333, 0.6667, 0.3876], ["Si", 0.8333, 0.1667, 0.3876], ["C", 0.1667, 0.6667, 0.3735], ["C", 0.3333, 0.0, 0.3735], ["C", 0.1667, 0.1667, 0.3735], ["C", 0.3333, 0.5, 0.3735], ["C", 0.5, 0.8333, 0.3735], ["C", 0.5, 0.3333, 0.3735], ["C", 0.6667, 0.6667, 0.3735], ["C", 0.8333, 0.0, 0.3735], ["C", 0.6667, 0.1667, 0.3735], ["C", 0.8333, 0.5, 0.3735], ["C", 0.0, 0.8333, 0.3735], ["C", 0.0, 0.3333, 0.3735], ["H", 0.1667, 0.6667, 0.3496], ["H", 0.3333, 0.0, 0.3496], ["H", 0.1667, 0.1667, 0.3496], ["H", 0.3333, 0.5, 0.3496], ["H", 0.5, 0.8333, 0.3496], ["H", 0.5, 0.3333, 0.3496], ["H", 0.6667, 0.6667, 0.3496], ["H", 0.8333, 0.0, 0.3496], ["H", 0.6667, 0.1667, 0.3496], ["H", 0.8333, 0.5, 0.3496], ["H", 0.0, 0.8333, 0.3496], ["H", 0.0, 0.3333, 0.3496], ["Si", 0.0024, 0.5119, 0.9983], ["Si", 0.173, 0.8402, 0.9996], ["Si", 0.0007, 0.0133, 0.9968], ["Si", 0.1677, 0.3392, 0.0006], ["Si", 0.3362, 0.6735, 0.0018], ["Si", 0.3345, 0.1663, 0.0004], ["Si", 0.4938, 0.4988, 0.999], ["Si", 0.6643, 0.8336, 0.9997], ["Si", 0.507, 0.0055, 0.9997], ["Si", 0.6674, 0.3345, 0.0003], ["Si", 0.8318, 0.6737, 0.9973], ["Si", 0.8318, 0.1681, 0.0039], ["C", 0.1685, 0.6725, 0.0145], ["C", 0.3374, 0.0027, 0.0145], ["C", 0.169, 0.1718, 0.0135], ["C", 0.3323, 0.5043, 0.0146], ["C", 0.503, 0.8378, 0.0146], ["C", 0.5006, 0.3352, 0.0134], ["C", 0.6643, 0.6668, 0.0127], ["C", 0.832, 0.9996, 0.0143], ["C", 0.6676, 0.1707, 0.0156], ["C", 0.8331, 0.5061, 0.0123], ["C", 0.0024, 0.8412, 0.0111], ["C", 0.0007, 0.34, 0.0135], ["Si", 0.1666, 0.6675, 0.0564], ["Si", 0.334, 0.9999, 0.0564], ["Si", 0.1668, 0.167, 0.0559], ["Si", 0.333, 0.5004, 0.0565], ["Si", 0.5007, 0.8343, 0.0565], ["Si", 0.5001, 0.3336, 0.056], ["Si", 0.6662, 0.6662, 0.0556], ["Si", 0.833, 0.9987, 0.0563], ["Si", 0.666, 0.1668, 0.0571], ["Si", 0.8334, 0.5014, 0.0555], ["Si", 0.0004, 0.8351, 0.055], ["Si", 0.0007, 0.3355, 0.0562], ["C", 0.1667, 0.5, 0.0703], ["C", 0.3333, 0.8333, 0.0703], ["C", 0.1667, 1.0, 0.0703], ["C", 0.3333, 0.3333, 0.0703], ["C", 0.5, 0.6667, 0.0703], ["C", 0.5, 0.1667, 0.0703], ["C", 0.6667, 0.5, 0.0703], ["C", 0.8333, 0.8333, 0.0703], ["C", 0.6667, 1.0, 0.0703], ["C", 0.8333, 0.3333, 0.0703], ["C", 0.0, 0.6667, 0.0703], ["C", 0.0, 0.1667, 0.0703], ["Si", 0.1667, 0.5, 0.1126], ["Si", 0.3333, 0.8333, 0.1126], ["Si", 0.1667, 1.0, 0.1126], ["Si", 0.3333, 0.3333, 0.1126], ["Si", 0.5, 0.6667, 0.1126], ["Si", 0.5, 0.1667, 0.1126], ["Si", 0.6667, 0.5, 0.1126], ["Si", 0.8333, 0.8333, 0.1126], ["Si", 0.6667, 1.0, 0.1126], ["Si", 0.8333, 0.3333, 0.1126], ["Si", 0.0, 0.6667, 0.1126], ["Si", 0.0, 0.1667, 0.1126], ["C", 0.1667, 0.6667, 0.1267], ["C", 0.3333, 0.0, 0.1267], ["C", 0.1667, 0.1667, 0.1267], ["C", 0.3333, 0.5, 0.1267], ["C", 0.5, 0.8333, 0.1267], ["C", 0.5, 0.3333, 0.1267], ["C", 0.6667, 0.6667, 0.1267], ["C", 0.8333, 0.0, 0.1267], ["C", 0.6667, 0.1667, 0.1267], ["C", 0.8333, 0.5, 0.1267], ["C", 0.0, 0.8333, 0.1267], ["C", 0.0, 0.3333, 0.1267], ["Si", 0.1667, 0.6667, 0.1689], ["Si", 0.3333, 0.0, 0.1689], ["Si", 0.1667, 0.1667, 0.1689], ["Si", 0.3333, 0.5, 0.1689], ["Si", 0.5, 0.8333, 0.1689], ["Si", 0.5, 0.3333, 0.1689], ["Si", 0.6667, 0.6667, 0.1689], ["Si", 0.8333, 0.0, 0.1689], ["Si", 0.6667, 0.1667, 0.1689], ["Si", 0.8333, 0.5, 0.1689], ["Si", 0.0, 0.8333, 0.1689], ["Si", 0.0, 0.3333, 0.1689], ["C", 1.0, 0.5, 0.1829], ["C", 0.1667, 0.8333, 0.1829], ["C", 0.0, 0.0, 0.1829], ["C", 0.1667, 0.3333, 0.1829], ["C", 0.3333, 0.6667, 0.1829], ["C", 0.3333, 0.1667, 0.1829], ["C", 0.5, 0.5, 0.1829], ["C", 0.6667, 0.8333, 0.1829], ["C", 0.5, 1.0, 0.1829], ["C", 0.6667, 0.3333, 0.1829], ["C", 0.8333, 0.6667, 0.1829], ["C", 0.8333, 0.1667, 0.1829], ["Si", 1.0, 0.5, 0.2252], ["Si", 0.1667, 0.8333, 0.2252], ["Si", 0.0, 0.0, 0.2252], ["Si", 0.1667, 0.3333, 0.2252], ["Si", 0.3333, 0.6667, 0.2252], ["Si", 0.3333, 0.1667, 0.2252], ["Si", 0.5, 0.5, 0.2252], ["Si", 0.6667, 0.8333, 0.2252], ["Si", 0.5, 1.0, 0.2252], ["Si", 0.6667, 0.3333, 0.2252], ["Si", 0.8333, 0.6667, 0.2252], ["Si", 0.8333, 0.1667, 0.2252], ["C", 0.1667, 0.6667, 0.2393], ["C", 0.3333, 0.0, 0.2393], ["C", 0.1667, 0.1667, 0.2393], ["C", 0.3333, 0.5, 0.2393], ["C", 0.5, 0.8333, 0.2393], ["C", 0.5, 0.3333, 0.2393], ["C", 0.6667, 0.6667, 0.2393], ["C", 0.8333, 0.0, 0.2393], ["C", 0.6667, 0.1667, 0.2393], ["C", 0.8333, 0.5, 0.2393], ["C", 0.0, 0.8333, 0.2393], ["C", 0.0, 0.3333, 0.2393], ["H", 0.1667, 0.6667, 0.2633], ["H", 0.3333, 0.0, 0.2633], ["H", 0.1667, 0.1667, 0.2633], ["H", 0.3333, 0.5, 0.2633], ["H", 0.5, 0.8333, 0.2633], ["H", 0.5, 0.3333, 0.2633], ["H", 0.6667, 0.6667, 0.2633], ["H", 0.8333, 0.0, 0.2633], ["H", 0.6667, 0.1667, 0.2633], ["H", 0.8333, 0.5, 0.2633], ["H", 0.0, 0.8333, 0.2633], ["H", 0.0, 0.3333, 0.2633], ["Be", 0.0163, 0.5464, 0.7715], ["O", 0.3088, 0.477, 0.7003], ["Be", 0.3575, 0.9987, 0.9506], ["O", 0.6384, 0.5212, 0.887], ["Be", 0.4543, 0.3282, 0.7767], ["O", 0.3343, 0.14, 0.9643], ["O", 0.2625, 0.3439, 0.8544], ["O", 0.9744, 0.9746, 0.6478], ["N", 0.33, 0.6725, 0.8417], ["O", 0.0817, 0.6852, 0.7529], ["O", 0.5007, 0.7489, 0.696], ["Be", 0.6773, 0.8636, 0.7806], ["O", 0.6242, 0.711, 0.843], ["Be", 0.5353, 0.2828, 0.7356], ["N", 0.552, 0.0442, 0.84], ["O", 0.6973, 0.8485, 0.7443], ["O", 0.3102, 0.937, 0.7937], ["Ta", 0.1752, 0.4832, 0.8279], ["Be", 0.5011, 0.8402, 0.9496], ["Ta", 0.9987, 0.7067, 0.9377], ["O", 0.8318, 0.1986, 0.8163], ["Be", 0.4323, 0.7826, 0.763], ["O", 0.5057, 0.3536, 0.7046], ["N", 0.9359, 0.6028, 0.9007], ["Be", 0.7596, 0.4948, 0.8985], ["N", 0.7154, 0.0444, 0.7025], ["Be", 0.7789, 0.8198, 0.8307], ["O", 0.995, 0.0526, 0.9615], ["O", 0.1065, 0.9551, 0.7545], ["O", 0.6703, 0.3134, 0.9636], ["N", 0.0251, 0.5538, 0.9603], ["N", 0.5154, 0.5044, 0.6544], ["O", 0.6338, 0.8101, 0.6493], ["N", 0.8217, 0.9293, 0.8022], ["O", 0.8317, 0.1645, 0.9671], ["O", 0.4621, 0.4804, 0.9635], ["N", 0.0508, 0.3974, 0.8639], ["O", 0.043, 0.7914, 0.7076], ["O", 0.4497, 0.5866, 0.8868], ["Be", 0.0515, 0.19, 0.7081], ["O", 0.1247, 0.2726, 0.8074], ["N", 0.859, 0.4057, 0.7632], ["O", 0.4759, 0.8208, 0.9147], ["Ta", 0.3479, 0.6956, 0.888], ["Be", 0.4748, 0.7976, 0.6629], ["O", 0.8326, 0.6811, 0.7498], ["N", 0.944, 0.0063, 0.705], ["N", 0.6743, 0.3339, 0.651], ["O", 0.3429, 0.6891, 0.9648], ["Be", 0.513, 0.2693, 0.8297], ["O", 0.8133, 0.1295, 0.6507], ["Ta", 0.4243, 0.3791, 0.8824], ["Ta", 0.8187, 0.2943, 0.7261], ["Be", 0.1014, 0.2694, 0.869], ["O", 0.6309, 0.0854, 0.9027], ["N", 0.1874, 0.3414, 0.6524], ["N", 0.8049, 0.4541, 0.709], ["O", 0.0162, 0.4908, 0.6495], ["Be", 0.4781, 0.0318, 0.7279], ["O", 0.607, 0.1873, 0.731], ["Ta", 0.6942, 0.4746, 0.6766], ["Ta", 0.9369, 0.9206, 0.8891], ["O", 0.7587, 0.3525, 0.9084], ["Be", 0.3582, 0.5137, 0.7705], ["Be", 0.3511, 0.6318, 0.7154], ["Be", 0.0853, 0.0235, 0.7255], ["Be", 0.6242, 0.6644, 0.8782], ["O", 0.3643, 0.0551, 0.917], ["O", 0.2026, 0.639, 0.7035], ["N", 0.9963, 0.3092, 0.7038], ["Be", 0.297, 0.3335, 0.8176], ["Ta", 0.4698, 0.0613, 0.8799], ["N", 0.8327, 0.6957, 0.9577], ["Be", 0.9939, 0.1975, 0.9509], ["Ta", 0.9482, 0.8255, 0.6756], ["N", 0.4666, 0.2337, 0.8658], ["O", 0.9034, 0.8366, 0.8526], ["O", 0.0884, 0.5382, 0.8008], ["Ta", 0.926, 0.1286, 0.7946], ["O", 0.3333, 0.669, 0.6489], ["O", 0.3625, 0.511, 0.8065], ["N", 0.3376, 0.1763, 0.6526], ["Be", 0.3196, 0.3853, 0.9474], ["Be", 0.262, 0.0131, 0.7691], ["O", 0.3774, 0.1697, 0.7551], ["N", 0.5182, 0.0067, 0.9607], ["Be", 0.6878, 0.1831, 0.8248], ["Be", 0.7516, 0.7426, 0.7323], ["Be", 0.3251, 0.1648, 0.9307], ["O", 0.747, 0.8001, 0.9064], ["O", 0.3485, 0.003, 0.7067], ["Be", 0.1928, 0.6036, 0.9491], ["O", 0.8794, 0.1361, 0.7541], ["N", 0.5009, 0.9779, 0.6527], ["Be", 0.7856, 0.5138, 0.7446], ["O", 0.4787, 0.9022, 0.7401], ["O", 0.163, 0.3387, 0.9628], ["Ta", 0.4026, 0.8758, 0.821], ["N", 0.8361, 0.6537, 0.6511], ["Ta", 0.1316, 0.4639, 0.6784], ["N", 0.5141, 0.8144, 0.7962], ["N", 0.3232, 0.3019, 0.9171], ["Be", 0.3021, 0.2512, 0.7414], ["O", 0.3616, 0.3849, 0.7592], ["O", 0.7345, 0.7079, 0.6971], ["O", 0.1942, 0.8532, 0.9619], ["Be", 0.5879, 0.8856, 0.7188], ["Be", 0.4816, 0.6743, 0.8228], ["Be", 0.1199, 0.7033, 0.7196], ["N", 0.187, 0.5841, 0.9134], ["Be", 0.6072, 0.7049, 0.6774], ["Be", 0.0047, 0.7799, 0.749], ["O", 0.6461, 0.8212, 0.9621], ["Be", 0.8142, 0.0069, 0.7286], ["O", 0.0601, 0.8906, 0.9131], ["O", 0.6183, 0.4003, 0.7623], ["Ta", 0.3565, 0.3531, 0.6765], ["Be", 0.7141, 0.3627, 0.7836], ["Ta", 0.9875, 0.4432, 0.901], ["Ta", 0.3333, 0.0002, 0.6664], ["Be", 0.6651, 0.0684, 0.6696], ["O", 0.0136, 0.1164, 0.8809], ["O", 0.4099, 0.2909, 0.8101], ["O", 0.9316, 0.2636, 0.9225], ["O", 0.6583, 0.3026, 0.8148], ["Be", 0.8514, 0.0647, 0.6816], ["O", 0.3601, 0.6294, 0.7507], ["O", 0.3218, 0.8666, 0.8694], ["N", 0.1461, 0.8512, 0.6523], ["Be", 0.7335, 0.7663, 0.9421], ["O", 0.1959, 0.1919, 0.7157], ["Ta", 0.7116, 0.1955, 0.9379]]}, "definitions": "The barrier for holes is the channel's valence edge less the insulator's, and that for electrons is the insulator's conduction edge less the channel's. By our own rule, the glass's valence edge passes over one filled level for every 20 anions, which in oxides usually puts it 0.2 to 0.7 eV under the highest, and with nitrogen can put it further. Its conduction edge passes over up to as many empty levels that are spread over fewer than ten atoms.", "run_times": ["r²SCAN and HSE06 on the channel's crystal (8 atoms): 8 s on 16 vCPUs (Intel Xeon).", "melt, quench and vibrations of the glass with PET-MAD, 6 runs (129 atoms): 2,980 to 4,821 s each on 4 vCPUs (AMD EPYC).", "r²SCAN relaxation of the glass in the DFT code, 6 runs (129 atoms): 177 to 605 s each on 16 vCPUs (AMD EPYC, Intel Xeon).", "levels of the glass in the DFT code, once with HSE06 and twice with dielectric-dependent PBE0, 6 runs (129 atoms): 220 to 922 s each on 16 vCPUs (AMD EPYC, Intel Xeon).", "melt and quench of the insulator on the channel with PET-MAD, 10 runs (300 atoms): 934 to 1,247 s each on 16 vCPUs (AMD EPYC, Intel Xeon).", "r²SCAN relaxation of the stack in the DFT code, 10 runs (396 atoms): 188 to 365 s each on 16 vCPUs (AMD EPYC, Intel Xeon)."]}